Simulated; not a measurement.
{"formula": "K2FeNp3O12", "space_group": "C2/m", "property": "magnetic ground state among collinear orders", "method": {"name": "r²SCAN", "program": "dft", "known_error": "On compounds of Ce, Yb and the actinides in our tests, it told rightly whether a magnet has a net moment or is an antiferromagnet in 29 of 41, and gave moments to 30 of 43 that have no magnetic order."}, "notes": ["The moments are spins alone, and a site's is that within a sphere whose radius is about 0.4 of its atom's shortest bond.", "A label such as Np2 counts that element's sites, in the structure's order.", "The values with spin–orbit coupling rest on a further run, with no atom moved and the spins started along c. All the others leave it out. A small change in an actinide's spin doesn't show that the coupling matters little.", "A partly filled 5f shell has several states in r²SCAN, and a calculation can end in one that is up to 0.1 eV per atom above the lowest, with another gap and another ranking of the magnetic orders. An order of the 5f electrons can distort a crystal far more here than it really does: in our tests it strained a cubic one by 3.5%.", "The moments on neptunium are the spins alone, without the orbital moment, which opposes the spin and is usually as large or larger. The real moments on neptunium, and their order, may be quite different, or they may vanish.", "r²SCAN puts the filled 5f levels of neptunium too high and the empty ones too low, so the real gap may be much wider than r²SCAN's, as it was by 1.5 to 2 eV in our tests of three dioxides.", "With spin–orbit coupling a gap in r²SCAN is usually too narrow, so it needn't be nearer the real one than the gap without."], "caution": "Some of these results are doubtful; see the notes after them.", "structure": {"cell": {"a": 12.464, "b": 7.766, "c": 7.414, "beta": 120.89}, "sites": [["K", "4i", 0.3915, 0, 0.6845], ["Fe", "2a", 0, 0, 0], ["Np", "2c", 0, 0, 0.5], ["Np", "4e", 0.25, 0.25, 0], ["O", "4i", 0.0575, 0, 0.3059], ["O", "4i", 0.3277, 0, 0.0607], ["O", "8j", 0.1232, 0.1839, 0.0609], ["O", "8j", 0.1273, 0.1896, 0.6724]], "relaxed_in": "r²SCAN", "starting_structure": "a calculated one from the Alexandria database"}, "values": {"magnetic_order": "ferromagnetic", "kind_of_order_is_decided_in_this_method": true, "net_moment_μB_per_formula_unit": 7.0, "magnetisation_T": 0.26, "site_moments_μB": {"Fe": 3.84, "Np2": 1.02, "Np1": 0.1, "O1": 0.05, "O3": 0.03, "O2": -0.06}, "with_spin_orbit": {"sizes_of_spin_moments_μB": {"Fe": 3.83, "Np": {"from": 0.1, "to": 0.94}}, "net_spin_moment_μB_per_formula_unit": 6.85}, "without_it_on_the_same_k_points": {"sizes_of_spin_moments_μB": {"Fe": 3.84, "Np": {"from": 0.1, "to": 1.02}}, "net_spin_moment_μB_per_formula_unit": 7.0}, "list_of_orders": [{"order": "parallel spins", "energy_meV_per_magnetic_atom": 0}, {"order": "spins opposed in none of the Fe–Np2 pairs at 3.67 Å, none of the Np2–Np2 pairs at 3.88 Å, all of the Fe–Np2 pairs at 6.69 Å and all of the Np2–Np2 pairs at 6.81 Å", "energy_meV_per_magnetic_atom": 2.0}, {"order": "spins opposed in 1/4 of the Fe–Np2 pairs at 3.67 Å, half of the Np2–Np2 pairs at 3.88 Å, 1/4 of the Fe–Np2 pairs at 6.69 Å and half of the Np2–Np2 pairs at 6.81 Å", "energy_meV_per_magnetic_atom": 9.7}, {"order": "spins opposed in all of the Fe–Np2 pairs at 3.67 Å, none of the Np2–Np2 pairs at 3.88 Å, all of the Fe–Np2 pairs at 6.69 Å and none of the Np2–Np2 pairs at 6.81 Å", "energy_meV_per_magnetic_atom": 38}]}, "ground_state": {"method": "r²SCAN", "program": "dft", "energy_above_hull_meV_per_atom": 84}, "notes_on_the_results": {"notes": ["By their coarse meshes of k-points, the list's energies can be several meV off.", "The crystal's relaxation began in space group R-3m with 18 atoms in the primitive cell, and didn't keep that symmetry.", "The pairs that O bridges at over 140° are Fe–O–Np at 3.67 Å (141°).", "This is the lowest state found from 21 collinear starts. The list's distances and energies, per magnetic atom, are from rougher runs with fewer k-points, on one structure close to the final one. With the two compared states relaxed and with the full k-points, the best other state lies 2.0 meV per magnetic atom higher. The list leaves out further states, from +22 up. The atoms that count as magnetic here are all of the Fe and 2/3 of the Np.", "The starting structure's symmetry leaves electrons in a partly filled degenerate level, so strains that split it were tried too, and led to this state."]}}